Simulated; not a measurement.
{"formula": "Sc5RhIr4", "space_group": "P4/mmm", "property": "optical response and colour of a metal", "method": {"name": "r²SCAN", "program": "dft", "known_error": "In our tests on 21 metals, its reflectance near 633 nm missed the measured one by 4 percentage points in the median, but by 19 to 28 in copper, TiN and AuAl₂, and in an earlier test by 38 in VN."}, "notes": ["The spectrum is that of independent particles, without local fields or spin–orbit coupling. The free electrons' damping isn't calculated, but taken as 0.1 eV. The transitions between bands are smeared by 0.1 eV, and their lifetimes, which would smooth peaks and dips, are left out.", "A reflectance is a flat surface's at normal incidence, and the colour is that of its mirror reflection in daylight. They and ε are means over polarisations. The film is free-standing and has that mean ε, and the sunlight is AM1.5G. The sphere is far smaller than the wavelength, and a value for a range is a mean over photon energy. The dip is the lowest clear local minimum from 390 to 750 nm, and its place is only rough.", "The lowest plasmon is taken as the first energy at which ε₁ rises through zero with an ε₂ under 2, or under 5 if that zero is sharp. The strongest peak of energy loss can lie far higher. Over 8 eV ε₁ often grazes zero, so the plasmon can be many eV wide, and another zero could have counted. Its energy hasn't been tested against measurement."], "structure": {"cell": {"a": 3.206, "c": 16.11}, "sites": [["Sc", "1a", 0, 0, 0], ["Sc", "2g", 0, 0, 0.2003], ["Sc", "2g", 0, 0, 0.4006], ["Rh", "1d", 0.5, 0.5, 0.5], ["Ir", "2h", 0.5, 0.5, 0.1003], ["Ir", "2h", 0.5, 0.5, 0.301]], "relaxed_in": "r²SCAN", "starting_structure": "a calculated one from the Alexandria database"}, "values": {"unscreened_plasma_energy_of_free_electrons_eV": 3.46, "least_unscreened_plasma_energy_over_polarisations_eV": 3.33, "polarisation_of_plasmon_and_onset": "along c", "lowest_plasmon_eV": 11.69, "interband_onset_eV": null, "reflectance_percent": {"450 nm": 31, "550 nm": 54, "633 nm": 65, "650 nm": 67}, "permittivity_at_633_nm": {"ε1": -9.3, "ε2": 12}, "dip_in_reflectance": {"wavelength_nm": 410, "reflectance_percent": 27}, "interband_ε2": {"0.5 eV": 89, "0.75 eV": 83, "1 eV": 67, "1.25 eV": 39, "1.5 eV": 24, "2 eV": 11, "3 eV": 6.2, "5 eV": 20}, "plasmonic_quality_−ε1/ε2_at_633_nm": 0.78, "colour_CIELAB": {"L*": 78, "a*": 3, "b*": 27, "C*": 27}, "sunlight_absorbed_by_an_opaque_piece_percent": 38, "daylight_through_a_10_nm_film_percent": 42, "width_of_hyperbolic_range_eV": 0.0, "absorption_of_a_small_sphere_in_water_um2_per_um3": {"400 to 700 nm": 24, "700 to 1350 nm": 3.8}, "mean_interband_ε2_from_800_to_2500_nm": 59}, "ground_state": {"method": "r²SCAN", "program": "dft", "energy_above_hull_meV_per_atom": 5, "magnetic_order": "none"}, "notes_on_the_results": {"notes": ["The free electrons' plasma energy is 3.46 eV (3.3 across c and 3.7 along c). The plasmon is given for light polarised along c, where the crystal conducts best. That polarisation's ε₁ first rises through zero at 0.58 eV, but with an ε₂ of 98 that is too damped to count as a plasmon. The lowest zero that is sharp, or has little loss, is the plasmon at 11.69 eV.", "Up to 8 eV, the mean ε₂ of the transitions between bands has a local peak of 21 at 4.7 eV. For light polarised along c, the ε₂ of the transitions between bands is already over 1 at 0.3 eV, the lowest energy that is looked at, so no onset is given. A clear window, in which it stays under 1 just above the plasmon, is looked for only where the plasmon lies under 5 eV.", "Between 0.5 and 5 eV, a small sphere of it in water absorbs with its most prominent peak at 2.46 eV, where its cross-section for each volume is 36 μm² per μm³ and ε is −1.4 + 6.5i. The sphere's plasmon needs ε₁ near −3.5 and a small ε₂.", "From 0.58 eV to 0.64 eV, ε₁ is negative for one polarisation and positive for another. But to count as hyperbolic it has to be larger in size than ε₂ in both, and no such range is 0.05 eV wide. Within that stretch it comes nearest at 0.60 eV, where ε is −2.5 + 89i across c and 0.99 + 99i along c."]}, "run_times": {"this_property": ["r²SCAN single point with independent-particle optics (10 atoms, 392 k-points, 172 bands, k·p interpolation between the k-points): 3.5 min on 4 vCPUs (AMD EPYC)."]}}